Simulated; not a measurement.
{"property": "binding of a point defect to a dislocation", "host": "Ge", "host_structure": "diamond-cubic", "dislocation": "90° Shockley partial", "burgers_vector": "1/6⟨112⟩, 2.32 Å long", "line": "⟨110⟩", "glide_plane": "{111}", "form": "glide set, with the double-period reconstruction", "defect": "interstitial He", "series": ["Interstitials at the 90° Shockley partial (double period) in Ge, by defect", "Interstitial He at the dislocations of Ge, by dislocation", "Interstitial He at the 90° Shockley partial (double period) in diamond-cubic elements, by host"], "definition": "The defect's energy in the perfect crystal less that at its best place found at the core, each over the same cell without it, so that a positive value means attraction. The defect is defined by the atoms added and removed, and may take any shape. The main value has the Fermi level at the middle of each method's own gap, and on each side the charge that HSE06 makes stable there, among those found. The cores' own bands keep their filling.", "cell": "A periodic cell of 576 atoms, 16.1 Å long along the line, has two straight dislocations of opposite sign, joined by a ribbon of intrinsic stacking fault. Each lies 20 Å from the nearest other, and the cell was strained to cancel its mean stress, except along the line. One dislocation takes the defect.", "method": "Plane-wave PAW DFT in our DFT code, at 0 K, with no vibrations or spin–orbit coupling. Every run has a cutoff of 330 eV (the middle of its fade, and below the program's default for many elements), with our DFT code's larger frozen core for Ge, and Gaussian smearing of 0.01 eV. r²SCAN relaxed the structures, at its own lattice. The values in HSE06 and a dielectric-dependent r²SCAN hybrid (5.6% exact exchange, which is 1/ε∞ in r²SCAN) are single points on those. Each supercell's energy follows our DFT code's search for lower electronic states, magnetic ones included. The reference is a perfect supercell of 576 atoms with the same length along the line. Forces are under 0.02 eV/Å, at the k-point (¼, ¼, ¼). Charged cells have Kumagai and Oba's correction, with r²SCAN's static permittivity (a mean of 17.7), and the two cells are aligned by the potential at the atoms farthest from the cores. A charge counts only where our own test finds its carriers bound to the defect, and not spread through the cell or along a core. A carrier that only a hybrid's own relaxation would trap is missed.", "search": "At the core the learned potential PET-MAD made 96 relaxations, from unlike hollows and other places and from random leaps. At each charge of the main search another learned potential relaxed 76 starts. DFT relaxed 6 structures: the lowest of those, and at other charges its own lowest. The perfect crystal was searched likewise, with 2 in DFT.", "known_errors": "This kind of calculation missed its small check against measurements. In Si, r²SCAN binds neutral O 44% and neutral B 90% more strongly than measured, and neutral Au 53% more weakly, though measurements average over sites. A weaker check of sites, mostly against images of nitride alloys, passed with 9 of 10: in eight cases in GaN, AlN and diamond (four from one experiment) r²SCAN puts the solute on the observed side of the core, as its size alone would, and in GaN it picks the dislocation that gathers more Al, but not the one that gathers more Mg. Binding energies in other hosts, and the charge levels, are unchecked. In 15 repeats, a cell with 1.8 times the atoms changed r²SCAN's binding by 0.025 eV (3%) on average, and by up to 0.08 eV (20%) for a charged dopant in GaAs. In 5, a longer line changed it by 0.016 eV (1%) on average. In 29 random cases, two searches from different seeds, one twice as wide and neither with exchanges of atoms, gave main values within 0.05 eV in 25. For a vacancy and an interstitial in SiC they differed by 0.6 and 0.7 eV (19 and 66%). In 6 cases the energy at some charge differed by over 0.1 eV, so the other charges and the levels are less sure. On 67 bindings in 14 semiconductors, r²SCAN in VASP differed by 0.024 eV (2%) on average, and at most by 0.18 eV (43%), for Cu in InP. That leaves out five in which VASP ended in another spin state, and those in which it gave no value. In 58 tests of r²SCAN, PBEsol and RPBE on small cells, these settings gave forces within 0.5% of those at 600 eV with the default cores.", "doubts": ["Some of these results are doubtful; see the notes after them."], "charge": {"at_the_core": 0, "in_the_perfect_crystal": 0}, "binding_energy_eV": {"r²SCAN": 0.45, "HSE06": 0.44, "dielectric-dependent r²SCAN hybrid": 0.45}, "agreement": "All find attraction. They span 0.01 eV, or 2% of their mean size.", "by_charge": {"+2": {"r²SCAN at the core": "leaves holes in a band", "r²SCAN in the perfect crystal": "not calculated"}, "0": {"r²SCAN at the core": "11 Ge at 2.74–3.34 Å, 0.0 μB", "r²SCAN in the perfect crystal": "10 Ge at 2.51–2.85 Å, 0.0 μB", "binding_eV": {"r²SCAN": 0.45, "HSE06": 0.44}}, "−2": {"r²SCAN at the core": "leaves electrons in a band", "r²SCAN in the perfect crystal": "not calculated"}}, "charge_levels": {"about": "Transitions between the charges that count, in eV above the perfect crystal's valence edge, so with no shallow, hydrogen-like ones. HSE06 has only the charges that r²SCAN makes stable in or near its gap, at the core or in the crystal. The core's are given only within the window in which the clean core stays neutral, as judged by the clean array's bands and by opening a bond to trap two carriers.", "r²SCAN": {"crystal's_gap": 0.34, "in_the_perfect_crystal": "none found", "window": [0.02, 0.24], "at_the_core": "none found", "binding_eV_with_the_Fermi_level_at_the_window's_ends": [0.45, 0.45]}, "HSE06": {"crystal's_gap": 0.77, "in_the_perfect_crystal": "none found", "window": [0.04, 0.61], "at_the_core": "none found", "binding_eV_with_the_Fermi_level_at_the_window's_ends": [0.44, 0.44]}}, "by_place": {"about": "r²SCAN's binding at each unlike place that it relaxed, with the charge 0 there and in the perfect crystal.", "columns": ["x from the core's middle (Å)", "y", "the clean site's volume (% over the crystal's)", "nearest atoms", "binding (eV)"], "rows": [[1.5, 1.3, 3.8, "11 Ge at 2.74–3.34 Å", 0.45], [-1.3, 0.9, 3.5, "9 Ge at 2.60–3.07 Å", 0.33], [-2.0, 1.7, 4.9, "10 Ge at 2.56–3.19 Å", 0.29]]}, "structures_in_r²SCAN": {"about": "Of the main states. Atoms are given in Å from the guest, with z along the line, and at the core y normal to {111}. The crystal's nearest neighbours are 2.46 Å apart. An interstitial's clean site is the six nearest atoms of the clean cell. A Löwdin charge depends on its basis, and suits only a comparison of the two places.", "clean_core": {"period_ang": 8.03, "in_8.03_ang_of_line": {"rings_of_3_4_5_or_7_atoms": {"5": 4, "7": 8}, "atoms_without_their_four_usual_neighbours": {}}, "shortest_and_longest_bonds_ang": {"Ge–Ge": [2.4, 2.58]}, "least_and_greatest_bond_angle_deg": [94, 134]}, "at_the_core": {"ang_from_the_core's_middle": 2.0, "side": "away from the extra half-plane (stretched)", "clean_site's_Voronoi_volume_percent_over_the_crystal's": 3.8, "electron's_potential_energy_at_the_clean_site_over_the_far_atoms'_eV": -0.04, "nearest_atoms": "11 Ge at 2.74–3.34 Å", "host_atoms_that_moved_over_0.3_bonds": 0, "Lowdin_charge_e": 0.04, "moment_added_to_the_cell_muB": 0.0, "atoms": ["He 0.00 0.00 0.00", "Ge 2.28 1.52 0.07", "Ge 2.57 -0.97 -0.06", "Ge -1.56 1.45 -1.81", "Ge -0.65 -0.95 2.56", "Ge -2.19 -0.97 -1.49", "Ge -2.04 -1.97 0.83", "Ge -1.25 1.48 2.25", "Ge 0.93 2.21 -1.90", "Ge 1.65 -1.77 2.05", "Ge 1.56 -1.94 -2.16", "Ge 1.08 2.34 2.12", "Ge -2.64 2.25 0.25", "Ge -0.76 -1.96 -3.20"]}, "in_the_perfect_crystal": {"nearest_atoms": "10 Ge at 2.51–2.85 Å", "host_atoms_that_moved_over_0.3_bonds": 0, "Lowdin_charge_e": 0.05, "moment_added_to_the_cell_muB": 0.0, "relaxation_volume_from_the_cell's_pressure_ang3": 4.7, "atoms": ["He 0.00 0.00 0.00", "Ge -1.18 0.84 -2.05", "Ge -1.18 0.84 2.05", "Ge 0.00 -2.51 0.00", "Ge 2.36 0.84 0.00", "Ge 2.33 -1.64 0.00", "Ge -1.16 -1.64 -2.01", "Ge 1.16 1.65 -2.01", "Ge 1.16 1.65 2.01", "Ge -1.16 -1.64 2.01", "Ge -2.33 1.65 0.00"]}}, "notes_on_the_results": {"doubts": ["Our DFT code warned of gap_may_close in HSE06 and the dielectric-dependent r²SCAN hybrid."]}, "run_times": ["r²SCAN relaxation of the host alone in the dipole's cell, with a search for lower electronic states, in our DFT code (576 atoms): 376 s on 32 vCPUs (AMD EPYC).", "a search of a defect's sites and shapes, with the learned potential PET-MAD, 2 runs (576 atoms): 274 to 365 s each on 16 vCPUs (AMD EPYC).", "r²SCAN relaxation of the defect in the dipole's cell, with a search for lower electronic states, in our DFT code, 6 runs (577 atoms): 27 to 36 s each on one H100.", "relaxations with a learned potential, and not DFT, 6 runs (577 atoms): 7 to 19 s each on one shared H100.", "HSE06 single point of the defect in the dipole's cell, with a search for lower electronic states, in our DFT code (577 atoms): 50 s on one H100.", "HSE06 single point of the host alone in the dipole's cell, with a search for lower electronic states, in our DFT code (576 atoms): 48 s on one H200.", "r²SCAN relaxation of carriers that the clean core traps, in the dipole's cell, with a search for lower electronic states, in our DFT code, 2 runs (576 atoms): 417 to 443 s each on 32 vCPUs (AMD EPYC).", "dielectric-dependent r²SCAN hybrid single point of the defect in the dipole's cell, with a search for lower electronic states, in our DFT code (577 atoms): 72 s on one H100.", "dielectric-dependent r²SCAN hybrid single point of the host alone in the dipole's cell, with a search for lower electronic states, in our DFT code (576 atoms): 61 s on one H200.", "r²SCAN relaxation of the host alone in the perfect supercell, with a search for lower electronic states, in our DFT code (576 atoms): 359 s on 32 vCPUs (AMD EPYC).", "r²SCAN relaxation of the defect in the perfect supercell, with a search for lower electronic states, in our DFT code, 2 runs (577 atoms): 28 to 33 s each on one H100.", "HSE06 single point of the defect in the perfect supercell, with a search for lower electronic states, in our DFT code (577 atoms): 49 s on one H100.", "HSE06 single point of the host alone in the perfect supercell, with a search for lower electronic states, in our DFT code (576 atoms): 46 s on one H200.", "dielectric-dependent r²SCAN hybrid single point of the defect in the perfect supercell, with a search for lower electronic states, in our DFT code (577 atoms): 69 s on one H100.", "dielectric-dependent r²SCAN hybrid single point of the host alone in the perfect supercell, with a search for lower electronic states, in our DFT code (576 atoms): 62 s on one H200."]}